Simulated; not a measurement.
{"formula": "ScHfWO6", "space_group": "P4_2nm", "property": "piezoelectric response", "method": {"name": "r²SCAN+U (U = 3 eV on W), from the Berry phases and stresses of strained cells, the Born charges and the vibrations at Γ, at 0 K, with those charges from Berry phases, and with the electronic permittivity in HSE06, in its magnetic order and averaged over that order's domains", "program": "dft", "known_error": "In our tests of r²SCAN on three crystals like wurtzite, d₃₃ was 2 to 20% from the measured one, and a soft crystal's coefficients, or those whose electrons' and atoms' parts largely cancel, can be much further off; none of those tests was on a magnet."}, "notes": ["Perturbation theory here doesn't take r²SCAN with spin, so the electronic permittivity, on which k² and g rest in part, is HSE06's. In our tests HSE06's electronic permittivity was 5% below the measured one in MnO, and 7 to 25% below PBEsol+U's in four oxides.", "The coefficients are the independent ones of one structural domain, in Voigt's notation, with x along a and y in the plane of a and b. e is for a held strain, and d for a free crystal. Both change sign in the inverted crystal.", "The values leave out spin–orbit coupling.", "The remaining notes are on the crystal's structure and ground state.", "The gap in r²SCAN+U may be too narrow, but a U on Mo or W can also open a gap in a crystal that is really a metal.", "The magnetic orders were compared without spin–orbit coupling, which is strong on W, and can change which is lowest.", "r²SCAN+U can choose the wrong magnetic order, or give one to a crystal that really has none.", "A U can give moments to a compound with one d electron that really has none, as it does the metal SrVO₃, and VO₂, whose ions really pair."], "caution": "Some of these results are doubtful; see the notes after them.", "structure": {"cell": {"a": 4.743, "c": 9.585}, "sites": [["Sc", "2a", 0, 0, 0], ["Hf", "2a", 0, 0, 0.3393], ["W", "2a", 0, 0, 0.67], ["O", "4c", 0.1912, 0.1912, 0.5079], ["O", "4c", 0.1934, 0.1934, 0.8303], ["O", "4c", 0.2123, 0.2123, 0.1732]], "relaxed_in": "r²SCAN+U (U = 3 eV on W)", "starting_structure": "a calculated one from the Alexandria database"}, "values": {"largest_longitudinal_e_C_per_m2": 0.28, "largest_longitudinal_d_pC_per_N": 0.8, "largest_shear_d_pC_per_N": 1.5, "size_of_hydrostatic_d_pC_per_N": 1.3, "largest_longitudinal_g_mV_m_per_N": 2.7, "largest_thickness_coupling_k2_percent": 0.1, "largest_shear_thickness_coupling_k2_percent": 0.1, "largest_clamped_film_e31f_C_per_m2": 0.25, "largest_harvesting_figure_GPa": 0.27, "e_C_per_m2": {"e15": -0.15, "e31": -0.32, "e33": -0.17}, "d_pC_per_N": {"d15": -1.5, "d31": -0.7, "d33": 0.2}, "elastic_constants_GPa": {"C11": 282, "C12": 193, "C13": 163, "C33": 405, "C44": 103, "C66": 203}}, "ground_state": {"method": "r²SCAN+U", "program": "dft", "energy_above_hull_meV_per_atom": 33, "magnetic_order": "antiferromagnetic"}, "notes_on_the_results": {"notes": ["The longitudinal e is largest in size along any direction 47° from c, at −0.28 C/m². Of that, +0.01 comes from the electrons with the atoms held, and −0.29 from the atoms' shifts, to which the vibration at 305 cm⁻¹ (58% O and 36% Sc, by kinetic energy) gives −0.32.", "A plate's most nearly longitudinal thickness vibration has a coupling k² of up to 0.1%, with the plate's normal along (x, y, z) = (0.75, 0.00, 0.66). Along it, the static permittivity with the cell held is 33.3, and the stiffness against stretching is 348 GPa. A shear thickness vibration's k² is up to 0.1%, with the normal along any direction normal to c. Its motion is along (x, y, z) = (0.00, 0.00, 1.00) if the normal lies along x, with an e of 0.15 C/m² in size and a stiffness at zero field of 103 GPa. The static permittivity along that normal is 38.6.", "In a film that its substrate holds in the plane, the transverse coefficient e₃₁,f, which is the charge on its faces for a stretch in the plane, is up to 0.25 C/m² in size, with the film's normal along (x, y, z) = (0.18, 0.18, 0.97). With that normal, e₃₁,f is −0.25 C/m² for a stretch along (x, y, z) = (0.71, −0.71, 0.00), against −0.18 for one across that. Of the −0.25, +0.01 comes from the electrons with the atoms held, and −0.26 from the atoms' shifts, to which the vibration at 305 cm⁻¹ (58% O and 36% Sc, by kinetic energy) gives −0.27. The harvesting figure e₃₁,f²/ε is up to 0.27 GPa, with the normal along c, where the film's relative permittivity is 26.5.", "In size, the largest longitudinal d is 0.8 pC/N, along any direction 56° from c. The largest voltage coefficient g of a plate with electrodes on its faces, which is d over the free crystal's permittivity, both along its normal, is 2.7 mV m/N, along any direction 53° from c. The largest shear coefficient of any cut is 1.5 pC/N in size, with the field along any direction normal to c, and the shear in a plane that contains the field. The hydrostatic coefficient, which is the polarisation that an equal pressure on all sides gives, is 1.3 pC/N in size. For a field along the polar axis, in whichever sense gives the larger result, the least of the three principal strain coefficients is −0.2 pC/N. That is no further from zero than its error of 0.8 pC/N, so its sign isn't settled.", "For comparison, the crystal was relaxed again and calculated wholly in PBEsol, with a U of 6.2 eV on W. Its volume there is 0.5% smaller. Its gap on the k-mesh is then 2.54 eV. That gives a largest longitudinal e of 0.33 C/m² and d of 1.0 pC/N. That relaxation, and any run in PBEsol with phonons or Berry phases, count in this record's times, but not in its values."]}, "run_times": {"this_property": ["r²SCAN+U finite-difference Γ-point phonons with their ground state (36 atoms, 32 k-points, spin-polarised): 96 min on 16 vCPUs (Intel Xeon).", "r²SCAN+U single point with Berry-phase polarisation, 64 runs (36 atoms, 54 k-points, spin-polarised): 48 s to 2.8 min each on 16 vCPUs, summing to 2.0 h.", "HSE06 single point (36 atoms, 12 k-points, spin-polarised): 13 min on 16 vCPUs (Intel Xeon).", "HSE06 DFPT permittivity and Born charges with their ground state (36 atoms, 12 k-points, spin-polarised): 51 min on 32 vCPUs (Intel Xeon).", "PBEsol+U single point, 2 runs (36 atoms, 24 k-points, spin-polarised): 51 to 62 s each on 4 vCPUs (Intel Xeon).", "PBEsol+U single point (36 atoms, 90 k-points, spin-polarised): 67 s on 16 vCPUs (Intel Xeon).", "PBEsol+U search for the lowest filling of the orbitals (36 atoms, 12 k-points, spin-polarised, light settings): 49 s on 16 vCPUs (AMD EPYC).", "PBEsol+U relaxation (36 atoms, 24 k-points, spin-polarised, 6 steps): 25 s on 16 vCPUs (Intel Xeon).", "PBEsol+U single point with band energies, 3 runs (36 atoms, 90 k-points, spin-polarised): from 72 s (bands at 76 k-points) to 2.5 min (bands at 49 k-points) on 16 vCPUs, summing to 5.1 min.", "PBEsol+U DFPT Γ-point phonons, permittivity and Born charges with their ground state (36 atoms, 32 k-points, further k-points of its own for the field's response, spin-polarised): 5.7 min on 16 vCPUs (Intel Xeon).", "PBEsol+U single point with Berry-phase polarisation, 9 runs (36 atoms, 54 k-points, spin-polarised): 17 to 81 s each on 16 vCPUs, summing to 6.8 min.", "Together these used 93 vCPU-hours."]}}